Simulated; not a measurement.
{"formula": "BaCaAuSi3", "space_group": "Fmmm", "property": "Bader charges", "method": {"name": "r²SCAN, with Bader's analysis of the density", "program": "our DFT code", "known_error": "In our tests on over 100 crystals, our DFT code's and VASP's mean charges of an element differed by 0.01 e in the median, and by about 0.3 e at most, in perchlorates, where our DFT code's match a calculation with all the electrons."}, "notes": ["Sites are numbered by element in the order of the structure's list, and are given only where an element's atoms differ by 0.05 e or more.", "A Bader charge is not an oxidation state: in a salt it's usually smaller, and in an alloy it also counts how the atoms share the space.", "Our own script averages the atoms' charges, and gives any maximum of the density on a bond between two like atoms of a non-metal or metalloid to those atoms.", "Electrons between the atoms, as in an electride, count as an atom's unless the density has a maximum there.", "The values leave out spin–orbit coupling."], "values": {"mean_charges_e": {"Ba": 1.26, "Ca": 1.43, "Au": -1.23, "Si": -0.49}, "charges_of_unlike_sites_e": {"Si1": -0.61, "Si2": -0.43}, "mean_basin_volumes_Å3": {"Ba": 25.6, "Ca": 15.4, "Au": 29.7, "Si": 24.4}}, "structure": {"cell": {"a": 8.377, "b": 9.414, "c": 14.588}, "sites": [["Ba", "8f", 0.25, 0.25, 0.25], ["Ca", "8h", 0, 0.2451, 0], ["Au", "8i", 0, 0, 0.3395], ["Si", "8i", 0, 0, 0.1607], ["Si", "16n", 0.2449, 0, 0.0794]], "relaxed_in": "r²SCAN", "starting_structure": "a calculated one from the Open Quantum Materials Database"}, "ground_state": {"method": "r²SCAN", "program": "our DFT code", "energy_above_hull_meV_per_atom": 47, "magnetic_order": "none"}, "run_times": {"this_property": ["Our DFT code, r²SCAN single point with Bader charges (12 atoms, 360 k-points): 10 s on 16 vCPUs (AMD EPYC)."]}}